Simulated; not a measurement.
{"formula": "La2Ni3RuSb4", "space_group": "P-4m2", "property": "Bader charges", "method": {"name": "r²SCAN, with Bader's analysis of the density", "program": "our DFT code", "known_error": "In our tests on over 100 crystals, our DFT code's and VASP's mean charges of an element differed by 0.01 e in the median, and by about 0.3 e at most, in perchlorates, where our DFT code's match a calculation with all the electrons."}, "notes": ["Sites are numbered by element in the order of the structure's list, and are given only where an element's atoms differ by 0.05 e or more.", "A Bader charge is not an oxidation state: in a salt it's usually smaller, and in an alloy it also counts how the atoms share the space.", "Our own script averages the atoms' charges, and gives any maximum of the density on a bond between two like atoms of a non-metal or metalloid to those atoms.", "Electrons between the atoms, as in an electride, count as an atom's unless the density has a maximum there.", "The values leave out spin–orbit coupling.", "The remaining notes are on the crystal's structure and ground state.", "The magnetic orders were compared without spin–orbit coupling, which is strong on Ru, and can change which is lowest.", "r²SCAN can give a metal moments that are too large, or that the real one lacks, and can choose the wrong order."], "caution": "The crystal's structure or ground state is in some doubt; see the notes after the results.", "values": {"mean_charges_e": {"La": 1.54, "Ni": -0.39, "Ru": -0.69, "Sb": -0.31}, "charges_of_unlike_sites_e": {"Ni1": -0.24, "Ni2": -0.46, "Sb1": -0.21, "Sb2": -0.23, "Sb3": -0.39}, "mean_basin_volumes_Å3": {"La": 22.1, "Ni": 15.3, "Ru": 20.7, "Sb": 23.9}}, "structure": {"cell": {"a": 4.503, "c": 10.184}, "sites": [["La", "2g", 0, 0.5, 0.2443], ["Ni", "1a", 0, 0, 0], ["Ni", "2g", 0, 0.5, 0.6181], ["Ru", "1b", 0.5, 0.5, 0], ["Sb", "1c", 0.5, 0.5, 0.5], ["Sb", "1d", 0, 0, 0.5], ["Sb", "2g", 0, 0.5, 0.8666]], "relaxed_in": "r²SCAN", "starting_structure": "a calculated one from the Alexandria database"}, "ground_state": {"method": "r²SCAN", "program": "our DFT code", "energy_above_hull_meV_per_atom": 46, "magnetic_order": "ferromagnetic", "kind_of_order_is_decided_in_this_method": false}, "notes_on_the_results": {"notes": ["The remaining notes are on the crystal's structure and ground state.", "The magnetic order is undecided, since the lowest states are too close to rank with confidence."]}, "run_times": {"this_property": ["Our DFT code, r²SCAN single point with Bader charges (10 atoms, 512 k-points, spin-polarised): 75 s on 16 vCPUs (Intel Xeon)."]}}